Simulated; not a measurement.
{"formula": "TlSr2PuBr8", "space_group": "P2/m", "property": "magnetic ground state among collinear orders", "method": {"name": "r²SCAN+U (U = 1 eV on Pu)", "program": "dft", "known_error": "Our tests don't give its error for the magnetic order of a compound of Np or Pu, and it can choose the wrong order, or give one to a crystal that really has none."}, "notes": ["The moments are spins alone, and a site's is that within a sphere whose radius is about 0.4 of its atom's shortest bond.", "The values with spin–orbit coupling rest on a further run, with no atom moved and the spins started along c. All the others leave it out. A small change in an actinide's spin doesn't show that the coupling matters little.", "The moments on plutonium are the spins alone, without the orbital moment, which opposes the spin and is usually as large or larger. The real moments on plutonium, and their order, may be quite different, or they may vanish. With five 5f electrons plutonium's real moment is about 1 μB at most, and with six it is zero, so a larger spin here doesn't mean a larger real moment."], "caution": "Some of these results are doubtful; see the notes after them.", "structure": {"cell": {"a": 6.909, "b": 9.377, "c": 7.164, "beta": 89.93}, "sites": [["Tl", "1a", 0, 0, 0], ["Sr", "2l", 0.5, 0.2475, 0.5], ["Pu", "1b", 0, 0.5, 0], ["Br", "2m", 0.2612, 0, 0.3685], ["Br", "2n", 0.2526, 0.5, 0.3349], ["Br", "4o", 0.2439, 0.2819, 0.8479]], "relaxed_in": "r²SCAN+U (U = 1 eV on Pu)", "starting_structure": "a calculated one from the Alexandria database"}, "values": {"magnetic_order": "ferromagnetic", "kind_of_order_is_decided_in_this_method": false, "net_moment_μB_per_formula_unit": 5.0, "magnetisation_T": 0.13, "site_moments_μB": {"Pu": 4.81}, "with_spin_orbit": {"sizes_of_spin_moments_μB": {"Pu": 4.65}, "net_spin_moment_μB_per_formula_unit": 4.86}, "without_it_on_the_same_k_points": {"sizes_of_spin_moments_μB": {"Pu": 4.81}, "net_spin_moment_μB_per_formula_unit": 5.0}}, "ground_state": {"method": "r²SCAN+U", "program": "dft", "energy_above_hull_meV_per_atom": 50}, "notes_on_the_results": {"notes": ["The lowest orders that were compared lie within 1 meV per magnetic atom of each other, so in this method the crystal would order only below about 10 K, if at all, unless other pairs of spins couple more strongly.", "The magnetic order is undecided, since the lowest states are too close to rank with confidence. One of them has opposed spins and no net moment, and the values are for another.", "This is the lowest state found from eight collinear starts. With the full k-points, and relaxed only where that promised a gain, the best other state, in which the share of Pu–Pu pairs that are opposed is all at 6.91 Å, none at 7.16 Å and all at 9.38 Å, lies within 0.1 meV per Pu of it. The gap depends on the order: in r²SCAN+U and on the same k-points, another state, with opposed spins and no net moment, has a gap that is 0.08 eV wider.", "The electrons with a U may settle in several states, and this is the lowest that a search found in this cell."]}}